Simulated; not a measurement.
{"series": "Capture at the (0/-1) level of Au on a cation's site, in several hosts", "what_changes": "the host", "about": "These values are gathered from the members' own records, and the series may have further members that aren't given here. A pair of members is compared in the methods that have both. The methods disagree on it if two put it in opposite orders, each by more than any stated margin, and it's otherwise too close to tell if one is within that margin. Signs are counted likewise. A percentage is null where the mean size is within the margin. Agreement between methods doesn't show that they're right.", "quantities": [{"quantity": "the level above the valence band, in eV", "methods_and_checks": ["DFT, in supercells of 120 to 224 sites, with the screened hybrid HSE06, r²SCAN with 1/ε∞ of exact exchange (DD-r²SCAN), the middle-range hybrid HISS and plain r²SCAN. Each has its own band edges and its own curves, along the line between the two charges' minima. A small v is a vacancy. HSE06's levels passed their lab check, missing 55 measured ones, mostly in Si, Ge and GaN, by 0.13 eV on average (10% of the gap), while HISS's and r²SCAN's failed it. HSE06's differences within a host missed by 0.14 eV, nearly their own mean size, its only three in oxides were about 0.4 eV too shallow, and no gate oxide or silicon nitride was checked."], "members": [{"member": "Au_Ga in In₀.₅Ga₀.₅As, with In and Ga in alternate (001) planes (the real alloy is mostly random)", "note": "Its own record has further notes.", "HISS": 0.35}, {"member": "Au_Ga in zinc-blende GaAs", "note": "Its own record has further notes.", "HSE06": 0.41, "DD-r²SCAN": 0.45, "HISS": 0.49}, {"member": "Au_In in zinc-blende InP", "note": "Its own record has further notes.", "DD-r²SCAN": 0.53, "r²SCAN": 0.36}, {"member": "Au_Cd in zinc-blende CdTe"}, {"member": "Au_Ga in zinc-blende GaP", "note": "Its own record has further notes."}, {"member": "Au_Zn in zinc-blende ZnSe", "HSE06": 0.7, "DD-r²SCAN": 0.87, "r²SCAN": 0.51}, {"member": "Au_Zn in wurtzite ZnO", "HSE06": 1.55, "DD-r²SCAN": 1.93, "HISS": 2.04, "r²SCAN": 0.74}, {"member": "Au_Sn in rutile SnO₂", "note": "Its own record has further notes. It's outside the gap in r²SCAN.", "HSE06": 2.53, "DD-r²SCAN": 2.89, "HISS": 2.97, "r²SCAN": 1.83}, {"member": "Au_Ga in crystalline InGaZnO₄, with Ga and Zn ordered in rows", "HSE06": 2.52, "DD-r²SCAN": 2.94, "HISS": 2.99}, {"member": "Au_Ga in wurtzite GaN", "HSE06": 1.53, "HISS": 1.8}, {"member": "Au_Ti in tetragonal SrTiO₃", "note": "0 is never the stable charge. Its own record has further notes.", "DD-r²SCAN": 2.05, "HISS": 2.17, "r²SCAN": 1.34}, {"member": "Au_Zn in zinc-blende ZnS", "HISS": 1.19, "r²SCAN": 0.7}, {"member": "Au_Ge in rutile GeO₂", "HSE06": 2.67, "DD-r²SCAN": 3.06, "HISS": 3.14, "r²SCAN": 1.91}, {"member": "Au_Ga in β-Ga₂O₃", "note": "It lies on site 2 of Ga's 2 kinds (6 O at a mean 2.00 Å in the crystal).", "HSE06": 3.22, "DD-r²SCAN": 3.75, "HISS": 3.79, "r²SCAN": 2.42}, {"member": "Au_Zr in monoclinic ZrO₂", "note": "0 is never the stable charge.", "HSE06": 1.11, "DD-r²SCAN": 1.53, "HISS": 1.67}, {"member": "Au_Al in wurtzite AlN", "HSE06": 1.99, "DD-r²SCAN": 2.48, "HISS": 2.36}, {"member": "Au_Hf in Hf₀.₅Zr₀.₅O₂ in hafnia's polar orthorhombic form, with Hf and Zr in alternate (001) planes", "HSE06": 1.49, "DD-r²SCAN": 1.84, "HISS": 1.93, "r²SCAN": 0.89}, {"member": "Au_Hf in monoclinic HfO₂", "note": "0 is never the stable charge.", "HSE06": 1.13}, {"member": "Au_Si in β-Si₃N₄", "note": "Its own record has further notes.", "HSE06": 1.25, "DD-r²SCAN": 1.75}, {"member": "Au_Mg in rock-salt MgO", "HSE06": 3.42, "DD-r²SCAN": 4.52, "HISS": 4.11, "r²SCAN": 2.77}, {"member": "Au_Si in α-quartz SiO₂", "note": "Its own record has further notes.", "HSE06": 2.22, "r²SCAN": 1.67}, {"member": "Au_Al in α-Al₂O₃", "note": "Its own record has further notes.", "HSE06": 3.68, "DD-r²SCAN": 4.65, "HISS": 4.21, "r²SCAN": 3.07}]}, {"quantity": "the mean of the two charges' relaxation energies, in eV", "methods_and_checks": ["DFT, in supercells of 120 to 224 sites, with the screened hybrid HSE06, r²SCAN with 1/ε∞ of exact exchange (DD-r²SCAN), the middle-range hybrid HISS and plain r²SCAN. Each has its own band edges and its own curves, along the line between the two charges' minima. A small v is a vacancy. These missed their lab check: 20 in HSE06, mostly in GaN, were too large by 0.17 eV on average (53% of their mean), as an offset and not a factor, though changes within a host were good to 28%."], "members": [{"member": "Au_Ga in In₀.₅Ga₀.₅As, with In and Ga in alternate (001) planes (the real alloy is mostly random)", "note": "Its own record has further notes.", "HSE06": 0.08, "DD-r²SCAN": 0.07, "r²SCAN": 0.06}, {"member": "Au_Ga in zinc-blende GaAs", "note": "Its own record has further notes."}, {"member": "Au_In in zinc-blende InP", "note": "Its own record has further notes."}, {"member": "Au_Cd in zinc-blende CdTe", "HISS": 0.16}, {"member": "Au_Ga in zinc-blende GaP", "note": "Its own record has further notes."}, {"member": "Au_Zn in zinc-blende ZnSe"}, {"member": "Au_Zn in wurtzite ZnO", "DD-r²SCAN": 0.93, "HISS": 1.04}, {"member": "Au_Sn in rutile SnO₂", "note": "Its own record has further notes. r²SCAN's rests on an extended curve.", "DD-r²SCAN": 1.13, "r²SCAN": 0.89}, {"member": "Au_Ga in crystalline InGaZnO₄, with Ga and Zn ordered in rows", "note": "r²SCAN's rests on an extended curve.", "HSE06": 1.25, "DD-r²SCAN": 1.33}, {"member": "Au_Ga in wurtzite GaN", "HSE06": 0.45, "DD-r²SCAN": 0.45}, {"member": "Au_Ti in tetragonal SrTiO₃", "note": "0 is never the stable charge. Its own record has further notes.", "HSE06": 1.21, "r²SCAN": 1.04}, {"member": "Au_Zn in zinc-blende ZnS", "HSE06": 0.3, "r²SCAN": 0.24}, {"member": "Au_Ge in rutile GeO₂", "r²SCAN": 1.04}, {"member": "Au_Ga in β-Ga₂O₃", "note": "It lies on site 2 of Ga's 2 kinds (6 O at a mean 2.00 Å in the crystal).", "HISS": 1.53, "r²SCAN": 1.19}, {"member": "Au_Zr in monoclinic ZrO₂", "note": "0 is never the stable charge. HSE06's and r²SCAN's rest on an extended curve.", "HSE06": 1.37, "HISS": 1.52, "r²SCAN": 1.13}, {"member": "Au_Al in wurtzite AlN", "HSE06": 0.54, "HISS": 0.59, "r²SCAN": 0.51}, {"member": "Au_Hf in Hf₀.₅Zr₀.₅O₂ in hafnia's polar orthorhombic form, with Hf and Zr in alternate (001) planes", "HSE06": 1.13, "HISS": 1.25, "r²SCAN": 0.99}, {"member": "Au_Hf in monoclinic HfO₂", "note": "0 is never the stable charge. HSE06's and r²SCAN's rest on an extended curve.", "HSE06": 1.35, "HISS": 1.49, "r²SCAN": 1.1}, {"member": "Au_Si in β-Si₃N₄", "note": "Its own record has further notes.", "HSE06": 0.61, "r²SCAN": 0.54}, {"member": "Au_Mg in rock-salt MgO", "HSE06": 1.37, "HISS": 1.5}, {"member": "Au_Si in α-quartz SiO₂", "note": "Its own record has further notes."}, {"member": "Au_Al in α-Al₂O₃", "note": "Its own record has further notes.", "HSE06": 1.39, "DD-r²SCAN": 1.5, "HISS": 1.52}]}, {"quantity": "the classical barrier to capturing an electron, in eV, where the level is in the gap and the curves give one under 2.5", "methods_and_checks": ["DFT, in supercells of 120 to 224 sites, with the screened hybrid HSE06, r²SCAN with 1/ε∞ of exact exchange (DD-r²SCAN), the middle-range hybrid HISS and plain r²SCAN. Each has its own band edges and its own curves, along the line between the two charges' minima. A small v is a vacancy. These missed their lab check: half of 16 in HSE06 were 0.12 to 2.3 eV where the measured activation energy is under 0.09, so a high one doesn't show that the real capture is slow."], "members": [{"member": "Au_Ga in In₀.₅Ga₀.₅As, with In and Ga in alternate (001) planes (the real alloy is mostly random)", "note": "Its own record has further notes.", "r²SCAN": 0.0}, {"member": "Au_Ga in zinc-blende GaAs", "note": "Its own record has further notes. HSE06's, DD-r²SCAN's, HISS's and r²SCAN's rest on an extended curve."}, {"member": "Au_In in zinc-blende InP", "note": "Its own record has further notes. HSE06's, DD-r²SCAN's, HISS's and r²SCAN's rest on an extended curve."}, {"member": "Au_Cd in zinc-blende CdTe"}, {"member": "Au_Ga in zinc-blende GaP", "note": "Its own record has further notes. HSE06's is over 2.5."}, {"member": "Au_Zn in zinc-blende ZnSe"}, {"member": "Au_Zn in wurtzite ZnO", "HSE06": 0.0, "DD-r²SCAN": 0.05, "HISS": 0.03, "r²SCAN": 0.0}, {"member": "Au_Sn in rutile SnO₂", "note": "Its own record has further notes.", "DD-r²SCAN": 0.0, "HISS": 0.01}, {"member": "Au_Ga in crystalline InGaZnO₄, with Ga and Zn ordered in rows", "DD-r²SCAN": 0.01, "HISS": 0.04}, {"member": "Au_Ga in wurtzite GaN", "note": "HSE06's, DD-r²SCAN's, HISS's and r²SCAN's rest on an extended curve."}, {"member": "Au_Ti in tetragonal SrTiO₃", "note": "0 is never the stable charge. Its own record has further notes.", "HSE06": 0.03, "DD-r²SCAN": 0.05, "HISS": 0.05, "r²SCAN": 0.0}, {"member": "Au_Zn in zinc-blende ZnS", "note": "HSE06's is over 2.5."}, {"member": "Au_Ge in rutile GeO₂", "HSE06": 0.0, "DD-r²SCAN": 0.08, "HISS": 0.05, "r²SCAN": 0.05}, {"member": "Au_Ga in β-Ga₂O₃", "note": "It lies on site 2 of Ga's 2 kinds (6 O at a mean 2.00 Å in the crystal).", "HSE06": 0.03, "DD-r²SCAN": 0.02, "HISS": 0.0, "r²SCAN": 0.08}, {"member": "Au_Zr in monoclinic ZrO₂", "note": "0 is never the stable charge. r²SCAN's rests on an extended curve."}, {"member": "Au_Al in wurtzite AlN", "note": "HSE06's is over 2.5."}, {"member": "Au_Hf in Hf₀.₅Zr₀.₅O₂ in hafnia's polar orthorhombic form, with Hf and Zr in alternate (001) planes", "note": "HSE06's and r²SCAN's rest on an extended curve."}, {"member": "Au_Hf in monoclinic HfO₂", "note": "0 is never the stable charge."}, {"member": "Au_Si in β-Si₃N₄", "note": "Its own record has further notes. HSE06's is over 2.5."}, {"member": "Au_Mg in rock-salt MgO"}, {"member": "Au_Si in α-quartz SiO₂", "note": "Its own record has further notes. HSE06's is over 2.5."}, {"member": "Au_Al in α-Al₂O₃", "note": "Its own record has further notes. HSE06's and r²SCAN's rest on an extended curve."}]}, {"quantity": "the classical barrier to capturing a hole, in eV, where the level is in the gap and the curves give one under 2.5", "methods_and_checks": ["DFT, in supercells of 120 to 224 sites, with the screened hybrid HSE06, r²SCAN with 1/ε∞ of exact exchange (DD-r²SCAN), the middle-range hybrid HISS and plain r²SCAN. Each has its own band edges and its own curves, along the line between the two charges' minima. A small v is a vacancy. These missed their lab check: half of 16 in HSE06 were 0.12 to 2.3 eV where the measured activation energy is under 0.09, so a high one doesn't show that the real capture is slow."], "members": [{"member": "Au_Ga in In₀.₅Ga₀.₅As, with In and Ga in alternate (001) planes (the real alloy is mostly random)", "note": "Its own record has further notes. DD-r²SCAN's, HISS's and r²SCAN's rest on an extended curve."}, {"member": "Au_Ga in zinc-blende GaAs", "note": "Its own record has further notes. HSE06's, DD-r²SCAN's, HISS's and r²SCAN's rest on an extended curve."}, {"member": "Au_In in zinc-blende InP", "note": "Its own record has further notes. HSE06's, DD-r²SCAN's, HISS's and r²SCAN's rest on an extended curve."}, {"member": "Au_Cd in zinc-blende CdTe", "note": "HSE06's, DD-r²SCAN's, HISS's and r²SCAN's rest on an extended curve."}, {"member": "Au_Ga in zinc-blende GaP", "note": "Its own record has further notes. HSE06's, DD-r²SCAN's, HISS's and r²SCAN's rest on an extended curve."}, {"member": "Au_Zn in zinc-blende ZnSe", "note": "HSE06's, DD-r²SCAN's, HISS's and r²SCAN's rest on an extended curve."}, {"member": "Au_Zn in wurtzite ZnO", "note": "HSE06's, DD-r²SCAN's, HISS's and r²SCAN's rest on an extended curve.", "r²SCAN": 0.03}, {"member": "Au_Sn in rutile SnO₂", "note": "Its own record has further notes. HSE06's, DD-r²SCAN's and HISS's rest on an extended curve."}, {"member": "Au_Ga in crystalline InGaZnO₄, with Ga and Zn ordered in rows"}, {"member": "Au_Ga in wurtzite GaN", "note": "HSE06's, DD-r²SCAN's, HISS's and r²SCAN's rest on an extended curve."}, {"member": "Au_Ti in tetragonal SrTiO₃", "note": "0 is never the stable charge. Its own record has further notes.", "r²SCAN": 0.03}, {"member": "Au_Zn in zinc-blende ZnS", "note": "HSE06's, DD-r²SCAN's, HISS's and r²SCAN's rest on an extended curve."}, {"member": "Au_Ge in rutile GeO₂", "note": "HSE06's, DD-r²SCAN's, HISS's and r²SCAN's rest on an extended curve."}, {"member": "Au_Ga in β-Ga₂O₃", "note": "It lies on site 2 of Ga's 2 kinds (6 O at a mean 2.00 Å in the crystal). DD-r²SCAN's and HISS's rest on an extended curve."}, {"member": "Au_Zr in monoclinic ZrO₂", "note": "0 is never the stable charge. HSE06's, DD-r²SCAN's, HISS's and r²SCAN's rest on an extended curve.", "HSE06": 0.0, "DD-r²SCAN": 0.01, "HISS": 0.01, "r²SCAN": 0.08}, {"member": "Au_Al in wurtzite AlN", "note": "HSE06's, DD-r²SCAN's, HISS's and r²SCAN's rest on an extended curve."}, {"member": "Au_Hf in Hf₀.₅Zr₀.₅O₂ in hafnia's polar orthorhombic form, with Hf and Zr in alternate (001) planes", "HSE06": 0.05, "r²SCAN": 0.0}, {"member": "Au_Hf in monoclinic HfO₂", "note": "0 is never the stable charge. HSE06's, DD-r²SCAN's, HISS's and r²SCAN's rest on an extended curve.", "HSE06": 0.0, "DD-r²SCAN": 0.03, "HISS": 0.01, "r²SCAN": 0.07}, {"member": "Au_Si in β-Si₃N₄", "note": "Its own record has further notes. HSE06's, DD-r²SCAN's, HISS's and r²SCAN's rest on an extended curve.", "r²SCAN": 0.07}, {"member": "Au_Mg in rock-salt MgO", "note": "HSE06's, DD-r²SCAN's, HISS's and r²SCAN's rest on an extended curve."}, {"member": "Au_Si in α-quartz SiO₂", "note": "Its own record has further notes. HSE06's and r²SCAN's rest on an extended curve."}, {"member": "Au_Al in α-Al₂O₃", "note": "Its own record has further notes."}]}]}